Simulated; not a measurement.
{"formula": "Cs2MgHf2Te6", "space_group": "C2/m", "property": "Bader charges", "method": {"name": "r²SCAN+rVV10, with Bader's analysis of the density", "program": "our DFT code", "known_error": "In our tests on over 100 crystals, our DFT code's and VASP's mean charges of an element differed by 0.01 e in the median, and by about 0.3 e at most, in perchlorates, where our DFT code's match a calculation with all the electrons."}, "notes": ["A Bader charge is not an oxidation state: in a salt it's usually smaller, and in an alloy it also counts how the atoms share the space.", "Our own script averages the atoms' charges, and gives any maximum of the density on a bond between two like atoms of a non-metal or metalloid to those atoms.", "The values leave out spin–orbit coupling.", "The remaining notes are on the crystal's structure and ground state.", "Without spin–orbit coupling, a narrow gap in r²SCAN+rVV10 of a compound of Sb, Te, Hg or Tl can be too wide as well as too narrow.", "With spin–orbit coupling a gap in r²SCAN+rVV10 is usually too narrow, so it needn't be nearer the real one than the gap without."], "values": {"mean_charges_e": {"Cs": 0.78, "Mg": 1.65, "Hf": 1.9, "Te": -1.17}, "mean_basin_volumes_Å3": {"Cs": 39.5, "Mg": 6.8, "Hf": 15.1, "Te": 46.0}}, "structure": {"cell": {"a": 7.256, "b": 12.535, "c": 9.327, "beta": 104.55}, "sites": [["Cs", "4g", 0, 0.1644, 0], ["Mg", "2c", 0, 0, 0.5], ["Hf", "4h", 0, 0.3327, 0.5], ["Te", "4i", 0.2876, 0, 0.3161], ["Te", "8j", 0.2302, 0.169, 0.6817]], "relaxed_in": "r²SCAN+rVV10", "starting_structure": "a calculated one from the Alexandria database"}, "ground_state": {"method": "r²SCAN+rVV10", "program": "our DFT code", "energy_above_hull_meV_per_atom": 23, "magnetic_order": "none"}, "notes_on_the_results": {"notes": ["The basins leave out 5% of the cell, where the density is under 0.001 electrons per bohr³."]}, "run_times": {"this_property": ["Our DFT code, r²SCAN+rVV10 single point with Bader charges (11 atoms, 100 k-points): 9 s on 16 vCPUs (AMD EPYC)."]}}